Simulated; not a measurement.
{"formula": "In7GaP8", "space_group": "F-43m", "property": "surface energy and band edges", "of": {"face": "(1 1 1)", "terminations": ["4 In, with 3 P at 0.84 Å beneath it as cut", "4 P, with In3Ga at 0.81 Å beneath it as cut"]}, "method": {"name": "r²SCAN+rVV10 on a slab", "program": "dft"}, "notes": ["The cut breaks 6.8 In–P (2.52 to 2.56 Å) bonds per nm², for the two new faces together.", "The slab's two sides differ, so its energy and stress are their means, and any pair of numbers is in the order of the terminations.", "The slab is bare and stoichiometric. A learned potential (PET-OMat) chose its cut."], "caution": "Some of these results are doubtful; see the notes after them.", "values": {"mean_surface_energy_J_per_m2": null, "ionisation_energy_eV": null, "electron_affinity_eV": null}, "structure": {"cell": {"a": 11.661}, "sites": [["In", "4a", 0, 0, 0], ["In", "24g", 0.0004, 0.25, 0.25], ["Ga", "4b", 0.5, 0.5, 0.5], ["P", "16e", 0.3804, 0.3804, 0.3804], ["P", "16e", 0.875, 0.875, 0.875]], "relaxed_in": "r²SCAN+rVV10", "starting_structure": "an ordered model of a disordered alloy, made by putting other elements into a structure from the Materials Project or the Crystallography Open Database and relaxing it with the learned potential PET-OMat", "slab": {"atoms": 48, "thickness_A": 20.2, "surface_cell": {"a": 8.25, "b": 8.25, "gamma": 120.0}}}, "ground_state": {"method": "r²SCAN+rVV10", "program": "dft", "energy_above_hull_meV_per_atom": 14, "magnetic_order": "none"}, "notes_on_the_results": {"notes": ["As cut, the slab has an electric field inside, from a polar cut or from charge that passes between its sides, and it wasn't relaxed. Another termination of this face needn't have one. Such a field tilts a slab's levels, and makes its energy depend on its thickness. So its figures are unreliable, and none is given as a value.", "The remaining notes are on the crystal's structure and ground state.", "At its size, the gap in r²SCAN+rVV10 is typically 20 to 40% too narrow, by our tests, and can be under half the real one."], "on_the_method": {"known_error": "None applies, since it gives no value."}}, "run_times": {"this_property": ["The learned potential PET-OMat, first guess at the structure, which DFT may not use (16 atoms): 8 s on 4 vCPUs (AMD EPYC).", "The learned potential PET-OMat, screening and relaxations of candidate slabs, 4 runs (at most 128 atoms): from 58 s (1 face) to 3.7 min (7 faces) on 16 vCPUs, summing to 8.2 min.", "r²SCAN+rVV10 single point, 17 runs: from 11 s (32 atoms, 9 k-points, cell with vacuum) to 4.0 min (96 atoms, 28 k-points, cell with vacuum) on 16 vCPUs (AMD EPYC), summing to 22 min.", "r²SCAN+rVV10 single point, 7 runs: from 16 s (16 atoms, 36 k-points) to 44 s (32 atoms, 24 k-points) on 4 vCPUs (AMD EPYC), summing to 3.1 min.", "r²SCAN+rVV10 relaxation in a fixed cell, 4 runs (4 k-points, cell with vacuum): from 18 s (48 atoms, 4 steps) to 49 s (80 atoms, 4 steps) on 16 vCPUs (AMD EPYC), summing to 1.9 min.", "r²SCAN+rVV10 single point with band energies, 2 runs (cell with vacuum): 30 s (48 atoms, 9 k-points, bands at 11 k-points) and 98 s (80 atoms, 6 k-points, bands at 14 k-points) on 16 vCPUs (AMD EPYC).", "r²SCAN+rVV10 single point with band energies, 2 runs (16 atoms, bands at 1 k-point): 8 s (16 k-points) and 14 s (4×4×4 k-mesh) on 4 vCPUs (AMD EPYC).", "HSE06 single point (16 atoms, 4×4×4 k-mesh): 25 s on 16 vCPUs (AMD EPYC).", "HSE06 single point, 2 runs (4 k-points, cell with vacuum): 6.5 min (32 atoms) and 24 min (48 atoms) on 16 vCPUs (AMD EPYC).", "Together these used 18 vCPU-hours.", "These runs were for 6 cuts of its faces together."]}}